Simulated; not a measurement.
{"formula": "ScOF", "space_group": "Fddd", "property": "Bader charges", "method": {"name": "r²SCAN, with Bader's analysis of the density", "program": "our DFT code", "known_error": "In our tests on over 100 crystals, our DFT code's and VASP's mean charges of an element differed by 0.01 e in the median, and by about 0.3 e at most, in perchlorates, where our DFT code's match a calculation with all the electrons."}, "notes": ["A Bader charge is not an oxidation state: in a salt it's usually smaller, and in an alloy it also counts how the atoms share the space.", "Our own script averages the atoms' charges, and gives any maximum of the density on a bond between two like atoms of a non-metal or metalloid to those atoms.", "The remaining notes are on the crystal's structure and ground state.", "The gap in r²SCAN is typically 20 to 30% too narrow, by our tests."], "caution": "The crystal's structure or ground state is in some doubt; see the notes after the results.", "values": {"mean_charges_e": {"Sc": 2.17, "O": -1.36, "F": -0.8}, "mean_basin_volumes_Å3": {"Sc": 8.4, "O": 13.2, "F": 13.2}}, "structure": {"origin_choice": 2, "cell": {"a": 6.963, "b": 8.041, "c": 9.947}, "sites": [["Sc", "16f", 0.125, 0.4249, 0.125], ["O", "16g", 0.125, 0.125, 0.4907], ["F", "16c", 0, 0, 0]], "relaxed_in": "r²SCAN", "starting_structure": "a calculated one from the Open Quantum Materials Database"}, "ground_state": {"method": "r²SCAN", "program": "our DFT code", "energy_above_hull_meV_per_atom": 35, "magnetic_order": "none"}, "notes_on_the_results": {"notes": ["The remaining notes are on the crystal's structure and ground state.", "The crystal lies 35 meV per atom above another structure of this formula, one from the Materials Project in space group P2_1/c."]}, "run_times": {"this_property": ["Our DFT code, r²SCAN single point with Bader charges (12 atoms, 288 k-points): 8 s on 4 vCPUs (AMD EPYC)."]}}